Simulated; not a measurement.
{"formula": "SrPdGe3", "space_group": "I4mm", "property": "surface energy and work function", "of": {"face": "(1 0 1)", "terminations": ["half a plane of Sr, with Ge at 1.01 Å beneath it as cut", "half a plane of Sr, with Ge at 1.05 Å beneath it as cut"]}, "method": {"name": "r²SCAN on a slab", "program": "dft", "known_error": "In our r²SCAN tests, work functions were 0.2 eV too low on average and up to 0.7 (37 faces of 16 crystals), and five elements' mean surface energies within 21% of measurement; compounds' are untested."}, "notes": ["The surface stress is rough: in our test on one face of a metal, it went from 0.8 to 1.9 N/m with the mesh and the thickness.", "The cut leaves half of one plane on each side, and a face that ends in a whole plane can have very different values.", "The cut breaks 23.9 Sr–Ge (3.33 to 3.45 Å), 8.0 Sr–Pd (3.50 Å), 4.0 Ge–Ge (2.69 Å) and 4.0 Pd–Ge (2.52 Å) bonds per nm², for the two new faces together.", "The slab's two sides differ, so its energy and stress are their means, and any pair of numbers is in the order of the terminations.", "The slab is bare and stoichiometric. A learned potential (PET-OMat) chose its cut and starting positions, from which r²SCAN relaxed it, with its middle held. A reconstruction may have been missed, and no other thickness was tried."], "values": {"mean_surface_energy_J_per_m2": 0.88, "work_function_eV": [2.82, 2.82], "mean_tensile_surface_stress_averaged_over_directions_N_per_m": 1.2, "outer_atoms_move_out_from_slab_middle_A": [{"Sr": -0.28}, {"Sr": -0.32}]}, "structure": {"cell": {"a": 4.484, "c": 10.277}, "sites": [["Sr", "2a", 0, 0, 0], ["Pd", "2a", 0, 0, 0.3561], ["Ge", "2a", 0, 0, 0.6], ["Ge", "4b", 0, 0.5, 0.2451]], "relaxed_in": "r²SCAN", "starting_structure": "a calculated one from the Materials Project", "slab": {"atoms": 40, "thickness_A": 16.4, "surface_cell": {"a": 6.04, "b": 8.76, "gamma": 108.0}}}, "ground_state": {"method": "r²SCAN", "program": "dft", "energy_above_hull_meV_per_atom": 0, "magnetic_order": "none"}, "notes_on_the_results": {"notes": ["Another cut of this face gives 0.94 J/m², as the mean of its two sides."]}, "run_times": {"this_property": ["The learned potential PET-OMat, first guess at the structure, which DFT may not use (5 atoms): 11 s on 4 vCPUs (AMD EPYC).", "The learned potential PET-OMat, screening and relaxations of candidate slabs, 3 runs (at most 112 atoms): from 23 s (1 face) to 3.9 min (12 faces) on 16 vCPUs, summing to 4.9 min.", "r²SCAN relaxation in a fixed cell, 5 runs (cell with vacuum, 4 steps): from 15 s (15 atoms, 81 k-points) to 1.8 min (40 atoms, 30 k-points) on 16 vCPUs (AMD EPYC), summing to 4.8 min.", "r²SCAN single point, 7 runs: from 31 s (10 atoms, 1,053 k-points) to 3.5 min (40 atoms, 63 k-points, cell with vacuum) on 16 vCPUs (AMD EPYC), summing to 9.2 min.", "r²SCAN single point, 3 runs: from 33 s (5 atoms, 13×13×13 k-mesh) to 90 s (5 atoms, 2,704 k-points) on 4 vCPUs (AMD EPYC), summing to 2.9 min.", "Together these used 5.2 vCPU-hours.", "These runs were for 5 cuts of its faces together."]}}